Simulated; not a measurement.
{"film": "amorphous In–Zn oxide (In:Zn = 2:1)", "defect": "an oxygen vacancy", "method": "Plane-wave PAW DFT in VASP 6.6.1, with the potentials In_d, Ga_d_GW, Zn, O and H, at 450 eV, in a periodic amorphous cell of about 72 metal atoms, made self-consistent at the one k-point (¼, ¼, ¼). Each run begins with a rough one in PBEsol, which in a charged cell gives a BRMIX warning, as it starts from neutral atoms. Every run is a single point at a structure that r²SCAN relaxed in our DFT code, in a cell that a learned potential had quenched. A defect's structure is a minimum from a search about one site. It needn't be the lowest there, nor its charge the stable one. The cell has one defect for about 100 O, and a uniform background cancels any charge. Its O are matched to the perfect film's by the least movement, which also names any vacant site, and a distance from the defect is from the nearest of that site and its H. The O K edge is the absorption of X-rays by one O's 1s electron, in the dipole approximation, as the mean of three polarisations. The cell is made self-consistent, without spin, with a whole 1s electron or half of one taken from that O and from the cell, in the meta-GGA r²SCAN or LAK. With that density held, the empty levels are found at four special k-points. A line's energy is its level, plus the cost in total energy of the whole hole in the same functional, plus one constant for each method, which puts crystalline ZnO's highest peak at 537.6 eV, the median of seven published spectra, which span 1.1 eV. Lines are Gaussians, 1 eV wide at half height, and there are no vibrations or excitations of a second electron. Everything is for 528 to 548 eV. The edge is where the cross-section first reaches 0.25 Mb, the mean energy is weighted by it, and a peak is a maximum that stands out by 3% of the highest. An initial-state shift is the depth of r²SCAN's 1s level with no hole, less the mean in the perfect cell. For that, the levels of the half of the atoms that lie furthest from the defect are aligned with the perfect cell's. The O is the hydroxyl's, or at a vacancy the one within 4 Å whose level the vacancy changes most, up or down. It's compared with the O at the same site of the perfect film. A film's spectrum would be the mean over all its O. In, Ga and Zn count as bonded to O within 2.65, 2.35 and 2.5 Å, and to H within 2.45, 2.2 and 2.25, and H to O within 1.3.", "film's_making": "The film is modelled by 8 cubic, periodic and stoichiometric cells of 168 atoms, with no surface and no hydrogen of their own. A learned potential cooled each from a melt, at 30 K/ps from 1,900 to 700 K, at no pressure. Most compositions were cooled more slowly, but those like this one then tend to crystallise. r²SCAN relaxed the cells to zero pressure, though a cube keeps a shear stress of about 1 GPa, and aged them: it put a vacancy (neutral, and +2) or a proton at each O, or a hydride beside each metal atom, relaxed, undid that and relaxed again, and kept any form that was over 0.04 eV lower with no O–O or metal–metal bond. A wider search can still find lower ones. A sputtered or ALD film isn't made so, and its structure may differ.", "known_errors": "At three sites in r²SCAN with a whole hole, a 3×3×3 mesh in place of the four k-points changed the cross-section by 1% on average, and moved the edge and peaks by at most 0.1 eV, though a faint peak can come or go. No larger cell was tried, and no second code has repeated a spectrum.", "lab_check": "Six measured peaks of crystalline β-Ga₂O₃, In₂O₃ and Mg(OH)₂ were compared with our nearest ones. On the scale that we had fixed beforehand, from the highest peaks of ZnO and MgO, r²SCAN's with a whole hole were 1.0 eV off on average, or 30% of the peaks' spacing, which misses our bar of 15%. That matched different peaks of MgO, so after seeing the spectra we set the scale here on ZnO alone. On it the miss is 0.5 eV (15%) with a whole hole in either functional, which is no fresh test. Half a hole does as well on the oxides, but gives no separate first peak in the hydroxide. The heights weren't checked, and we found no measured spectrum of a film like these or of a defect.", "series": "O K edges: oxygen vacancies in amorphous In–Zn oxide (In:Zn = 2:1)", "cell": {"name": "cell 2, site 128", "atoms_with_no_defect": "In48 Zn24 O96", "side_Å": 13.0, "film's_density_g/cm³": 6.48}, "charge": "0", "metals_about_the_vacant_site_in_the_perfect_film": "In3", "atoms_within_4_Å_of_the_defect_or_described_below,_by_their_numbers_in_this_cell,_xyz_in_Å": "the vacant site: 0.00 0.00 0.00; In 22: 0.25 -1.23 -0.64; In 20: 1.13 1.07 1.46; In 17: -1.92 0.86 -1.05; O 100: -1.17 -0.68 -2.38; O 146: 2.02 2.00 -0.23; O 147: -0.67 1.37 2.49; O 125: 1.56 -0.69 -2.38; O 159: -2.85 -0.62 0.47; O 128: -0.46 2.07 -2.22; O 96: -1.04 -2.92 -0.68; In 15: -1.99 -0.30 2.57; O 124: -0.31 -1.77 2.75; O 151: 1.43 -2.94 0.41; In 41: 2.97 0.51 -1.44; Zn 57: 1.57 -2.02 2.20; O 127: 2.48 -0.30 2.29; Zn 59: 0.43 3.25 -0.97; In 46: 0.21 0.57 -3.64; O 164: -3.02 2.19 0.14; O 134: -0.42 3.76 0.64; O 81: 3.71 -0.97 -0.30", "about_this_form": ["In r²SCAN this form's highest filled level lies 0.3 to 0.7 eV under the conduction edge. "], "O": "atom 151", "is": "the most changed O within 4 Å", "neighbours_(and_how_many_O_each_metal_has)": "Zn at 2.01 Å (4 O), In at 2.11 Å (5 O), In at 2.20 Å (5 O), In at 2.32 Å (4 O)", "from_the_defect_Å": 3.29, "in_the_perfect_film": "Zn at 2.05 Å (4 O), In at 2.14 Å (5 O), In at 2.23 Å (6 O), In at 2.25 Å (5 O)", "moved_from_there_Å": 0.14, "initial-state_shift_in_r²SCAN_eV": 0.57, "of_which_the_change_from_the_perfect_film_eV": -0.15, "absorption_in_the_perfect_film": {"cross-section_in_Mb_at_every_0.5_eV_from_528_eV": {"r²SCAN, whole hole": "0.00 0.00 0.00 0.00 0.00 0.01 0.04 0.15 0.38 0.75 1.02 1.06 1.06 0.99 0.92 0.90 0.84 0.74 0.67 0.58 0.50 0.49 0.49 0.47 0.43 0.39 0.37 0.39 0.41 0.38 0.34 0.32 0.30 0.28 0.27 0.27 0.27 0.28 0.31 0.35 0.39", "r²SCAN, half a hole": "0.00 0.00 0.00 0.00 0.01 0.03 0.10 0.22 0.44 0.70 0.91 1.09 1.18 1.13 1.07 1.04 1.00 1.01 0.95 0.80 0.68 0.63 0.63 0.59 0.52 0.47 0.49 0.52 0.51 0.45 0.41 0.38 0.35 0.32 0.30 0.30 0.31 0.31 0.33 0.37 0.42", "LAK, whole hole": "0.00 0.00 0.00 0.00 0.00 0.01 0.04 0.16 0.41 0.77 1.01 1.06 1.07 0.99 0.90 0.88 0.82 0.70 0.62 0.54 0.48 0.47 0.46 0.44 0.40 0.37 0.36 0.37 0.38 0.37 0.34 0.31 0.29 0.28 0.27 0.26 0.26 0.28 0.31 0.34 0.39"}, "peaks_in_eV_(and_Mb)": {"r²SCAN, whole hole": "533.9 (1.07), 541.9 (0.41)", "r²SCAN, half a hole": "534.0 (1.18), 541.6 (0.52)", "LAK, whole hole": "533.9 (1.07)"}, "edge_eV": {"r²SCAN, whole hole": 531.76, "r²SCAN, half a hole": 531.58, "LAK, whole hole": 531.71}, "mean_energy_eV": {"r²SCAN, whole hole": 537.93, "r²SCAN, half a hole": 538.01, "LAK, whole hole": 537.89}}, "absorption_with_the_defect": {"cross-section_in_Mb_at_every_0.5_eV_from_528_eV": {"r²SCAN, whole hole": "0.00 0.00 0.00 0.00 0.01 0.04 0.10 0.22 0.45 0.74 0.87 0.82 0.79 0.88 1.04 1.01 0.84 0.77 0.74 0.65 0.54 0.47 0.45 0.44 0.42 0.39 0.37 0.38 0.39 0.38 0.37 0.35 0.34 0.33 0.32 0.29 0.28 0.30 0.32 0.34 0.38", "r²SCAN, half a hole": "0.00 0.00 0.00 0.01 0.04 0.09 0.17 0.33 0.56 0.74 0.79 0.77 0.84 1.05 1.19 1.13 1.01 1.02 1.00 0.84 0.69 0.63 0.61 0.55 0.50 0.47 0.47 0.48 0.47 0.46 0.45 0.41 0.39 0.38 0.34 0.32 0.33 0.33 0.34 0.38 0.41", "LAK, whole hole": "0.00 0.00 0.00 0.00 0.01 0.05 0.11 0.23 0.48 0.75 0.85 0.81 0.80 0.88 1.02 0.97 0.79 0.72 0.70 0.62 0.52 0.46 0.43 0.42 0.40 0.38 0.36 0.35 0.36 0.37 0.37 0.35 0.33 0.32 0.32 0.29 0.28 0.29 0.32 0.34 0.38"}, "peaks_in_eV_(and_Mb)": {"r²SCAN, whole hole": "533.0 (0.87), 535.2 (1.06)", "r²SCAN, half a hole": "535.0 (1.19)", "LAK, whole hole": "533.0 (0.85), 535.1 (1.03)"}, "edge_eV": {"r²SCAN, whole hole": 531.59, "r²SCAN, half a hole": 531.28, "LAK, whole hole": 531.54}, "mean_energy_eV": {"r²SCAN, whole hole": 538.06, "r²SCAN, half a hole": 538.08, "LAK, whole hole": 538.02}}, "change_from_the_perfect_film_eV": {"edge": {"r²SCAN, whole hole": -0.17, "r²SCAN, half a hole": -0.3, "LAK, whole hole": -0.17}, "mean energy": {"r²SCAN, whole hole": 0.13, "r²SCAN, half a hole": 0.08, "LAK, whole hole": 0.13}}, "run_times": ["r²SCAN ground state, with core levels and field gradients, in VASP, 2 runs (167 to 168 atoms): 731 to 842 s each on 16 vCPUs (AMD EPYC).", "r²SCAN single point with a core hole, and its absorption at that density, in VASP, 2 runs (167 to 168 atoms): 1,841 to 2,367 s each on 16 vCPUs (AMD EPYC, Intel Xeon).", "r²SCAN single point with half a core hole, and its absorption at that density, in VASP, 2 runs (167 to 168 atoms): 2,045 to 2,366 s each on 16 vCPUs (AMD EPYC, Intel Xeon).", "LAK single point with a core hole, and its absorption at that density, in VASP, 2 runs (167 to 168 atoms): 2,750 to 2,985 s each on 16 vCPUs (AMD EPYC).", "LAK ground state, with core levels and field gradients, in VASP, 2 runs (167 to 168 atoms): 546 to 815 s each on 16 vCPUs (AMD EPYC, Intel Xeon)."]}